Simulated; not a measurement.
{"formula": "NH5VSe2O7", "space_group": "P2_1/m", "property": "electric field gradients and quadrupole couplings", "method": {"name": "r²SCAN+U (U = 1 eV on V)", "program": "dft", "known_error": "In our tests on 74 crystals, none a known magnet or with a U, 83 quadrupole couplings lay typically 10% from the measured ones, but small ones can be far off, and in four salts with nearly degenerate d orbitals Fe's Mössbauer splittings were mostly 1.6 to 3 times too large."}, "notes": ["The gradients are for atoms at rest. Vzz is the tensor's principal value of largest size. A coupling is the size of eQVzz/h, for the isotope's tabulated quadrupole moment Q (Stone, IAEA, INDC(NDS)-0833, 2021). A site's number counts its element's sites in the structure's order.", "The gradients are those of the magnetic state, whose order, uneven filling of the orbitals or slight distortion can give a site a gradient or an asymmetry that the structure's symmetry forbids. Where it makes a site's atoms differ, the largest is given. An NQR line leaves out the hyperfine field of that order, which would split it.", "Our tests had no ²H, and no ¹⁴N in a molecule. Where water or a CH₃, NH₃ or NH₄ group turns, a measured coupling is an average, and can be far smaller.", "The remaining notes are on the crystal's structure and ground state.", "r²SCAN+U can choose the wrong magnetic order, or give one to a crystal that really has none.", "A U can give moments to a compound with one d electron that really has none, as it does the metal SrVO₃, and VO₂, whose ions really pair."], "caution": "Some of these results are doubtful; see the notes after them.", "structure": {"cell": {"a": 4.008, "b": 10.526, "c": 7.909, "beta": 97.97}, "sites": [["N", "2e", 0.3563, 0.25, 0.9838], ["H", "2a", 0, 0, 0], ["H", "2e", 0.1894, 0.25, 0.8735], ["H", "2e", 0.2274, 0.25, 0.0869], ["H", "4f", 0.5049, 0.17, 0.9824], ["V", "2e", 0.9255, 0.25, 0.4553], ["Se", "4f", 0.207, 0.508, 0.3085], ["O", "2e", 0.5222, 0.25, 0.4635], ["O", "4f", 0.0414, 0.6244, 0.7285], ["O", "4f", 0.0728, 0.1174, 0.6319], ["O", "4f", 0.2094, 0.5517, 0.1006]], "relaxed_in": "r²SCAN+U (U = 1 eV on V)", "starting_structure": "a measured one from the Crystallography Open Database"}, "values": {"sites": {"N": {"Vzz_1e21_V_per_m2": 0.71, "asymmetry": 0.82, "isotope": "14N", "quadrupole_coupling_size_MHz": 0.35, "highest_NQR_line_MHz": 0.334}, "H1": {"Vzz_1e21_V_per_m2": 0.5, "asymmetry": 0.6, "isotope": "2H", "quadrupole_coupling_size_MHz": 0.035, "highest_NQR_line_MHz": 0.031}, "H2": {"Vzz_1e21_V_per_m2": 3.17, "asymmetry": 0.03, "isotope": "2H", "quadrupole_coupling_size_MHz": 0.219, "highest_NQR_line_MHz": 0.166}, "H3": {"Vzz_1e21_V_per_m2": 3.1, "asymmetry": 0.02, "isotope": "2H", "quadrupole_coupling_size_MHz": 0.215, "highest_NQR_line_MHz": 0.162}, "H4": {"Vzz_1e21_V_per_m2": 2.75, "asymmetry": 0.01, "isotope": "2H", "quadrupole_coupling_size_MHz": 0.19, "highest_NQR_line_MHz": 0.143}, "V": {"Vzz_1e21_V_per_m2": 7.44, "asymmetry": 0.03, "Vzz_axis": "along a (towards a neighbouring O)", "isotope": "51V", "quadrupole_coupling_size_MHz": 9.36, "highest_NQR_line_MHz": 2.0}, "Se": {"Vzz_1e21_V_per_m2": -35.7, "asymmetry": 0.06}, "O1": {"Vzz_1e21_V_per_m2": -0.75, "asymmetry": 0.53, "isotope": "17O", "quadrupole_coupling_size_MHz": 0.467, "highest_NQR_line_MHz": 0.133}, "O2": {"Vzz_1e21_V_per_m2": 13.7, "asymmetry": 0.21, "isotope": "17O", "quadrupole_coupling_size_MHz": 8.46, "highest_NQR_line_MHz": 2.52}, "O3": {"Vzz_1e21_V_per_m2": 13.1, "asymmetry": 0.24, "isotope": "17O", "quadrupole_coupling_size_MHz": 8.14, "highest_NQR_line_MHz": 2.41}, "O4": {"Vzz_1e21_V_per_m2": 13.8, "asymmetry": 0.49, "isotope": "17O", "quadrupole_coupling_size_MHz": 8.57, "highest_NQR_line_MHz": 2.46}}}, "ground_state": {"method": "r²SCAN+U", "program": "dft", "energy_above_hull_meV_per_atom": 60, "magnetic_order": "antiferromagnetic"}, "notes_on_the_results": {"notes": ["By Löwdin's projections, V's d orbitals hold 3.21 electrons, and dxy + dx²−y² − (dxz + dyz)/2 − dz² is +0.39, with z along the axis of Vzz. These counts move charge from anions to cations, so they compare only between sites with like neighbours, and to about 0.03 electron. A positive imbalance makes Vzz more positive, but uneven p orbitals, which aren't counted, often outweigh it.", "Where the asymmetry is near 1, Vzz's sign and axis say little.", "The remaining notes are on the crystal's structure and ground state.", "The electrons with a U may settle in several states, and this is the lowest that a search found in this cell."]}, "run_times": {"this_property": ["r²SCAN+U single point with electric field gradients (32 atoms, 120 k-points, spin-polarised): 65 s on 16 vCPUs (AMD EPYC).", "r²SCAN+U single point (32 atoms, 120 k-points, spin-polarised): 83 s on 16 vCPUs (AMD EPYC).", "Together these used 39 vCPU-minutes."]}}